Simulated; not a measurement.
{"formula": "CuFe2Cl6", "space_group": "Cc", "property": "relaxed structure and formation energy", "method": {"name": "r²SCAN+U+rVV10 (U = 2.5 eV on Fe)", "program": "dft", "known_error": "On oxides and halides with a U in our tests, it missed measured formation enthalpies by 0.03 eV per atom and volumes by 2% on average. Its competing phases and elements may have used any of our builds. Put on one zero, their energies agreed within 0.13 meV per atom in nine of ten, but about one magnetic run in fifty ended in another state."}, "notes": ["DFT took every step of the relaxation. No distortion of lower symmetry was looked for, except any that an order of spins or orbitals brings, so the crystal may be unstable against one.", "The hull is built from a list of measured and predicted phases of these elements, in the same method. Most of those were relaxed by a learned potential and then loosely by DFT, which in a few left the potential's cell as it was.", "The energies of the metals with a U, and of O₂, F₂ and Cl₂, each have a shift that is fitted to measured formation enthalpies.", "A label such as Fe1 counts that element's sites, in the structure's order.", "The formation energy is relative to fcc Cu, Fe's fitted energy and Cl₂'s fitted energy.", "r²SCAN binds monovalent Cu in halides too weakly against divalent Cu and the metal, by 0.3 to 0.5 eV for each Cu atom in our tests against measurement. So it makes the real CuCl, CuBr and CuI unstable, and halides with less Cu too stable.", "r²SCAN+U+rVV10 can choose the wrong magnetic order, or give one to a crystal that really has none.", "With a U, an order of the d orbitals can distort a crystal far more than it really does."], "caution": "Some of these results are doubtful; see the notes after them.", "structure": {"cell": {"a": 12.822, "b": 11.415, "c": 6.241, "beta": 109.68}, "sites": [["Cu", "4a", 0, 0.166, 0], ["Fe", "4a", 0.1974, 0.4103, 0.0454], ["Fe", "4a", 0.3021, 0.0965, 0.4359], ["Cl", "4a", 0.1136, 0.096, 0.335], ["Cl", "4a", 0.1239, 0.2419, 0.8551], ["Cl", "4a", 0.125, 0.4225, 0.3425], ["Cl", "4a", 0.368, 0.0764, 0.1352], ["Cl", "4a", 0.3706, 0.2615, 0.6417], ["Cl", "4a", 0.3859, 0.4065, 0.1594]], "relaxed_in": "r²SCAN+U+rVV10 (U = 2.5 eV on Fe)", "before_relaxation": {"source": "a calculated one from the Alexandria database", "space_group": "C2/c", "cell": {"a": 13.098, "b": 13.544, "c": 6.291, "beta": 113.11}, "sites": [["Cu", "4e", 0, 0.2083, 0.25], ["Fe", "8f", 0.2223, 0.417, 0.3473], ["Cl", "8f", 0.098, 0.1101, 0.5626], ["Cl", "8f", 0.1132, 0.3001, 0.123], ["Cl", "8f", 0.1792, 0.4306, 0.67]]}}, "values": {"formation_energy_eV_per_atom": -0.955, "energy_above_hull_meV_per_atom": 100, "band_gap_eV": 0.6, "gap_is_direct": false, "least_direct_gap_eV": 0.63, "density_g_per_cm3": 3.0, "volume_Å3_per_atom": 23.89, "magnetic_order": "antiferromagnetic", "kind_of_order_is_decided_in_this_method": true, "net_moment_μB_per_formula_unit": 0.0, "dimensions_of_bonding": 3, "is_polar": true, "nearest_neighbours_Å": {"Cu–Cl": 2.25, "Fe–Cl": 2.28}, "neighbours": {"Cu": "4 Cl (2 at 2.25, 1 at 2.28 and 1 at 2.29 Å) [CuCl₄, with angles of 95 to 138°]", "Fe1 and Fe2": "4 Cl at 2.28 to 2.34 Å [FeCl₄ tetrahedron, angles 101 to 115°]", "Cl1, Cl2, Cl5 and Cl6": "1 Cu at 2.25 to 2.29 Å and 1 Fe at 2.28 to 2.29 Å (Cu–Cl–Fe 106 to 125°)", "Cl3 and Cl4": "2 Fe at 2.31 to 2.34 Å (107 to 111° apart)"}, "shortest_distances_of_other_pairs_Å": {"Cu–Fe": 3.64, "Fe–Fe": 3.73}, "lowest_mixture_of_other_formulas": [{"formula": "FeCl2", "space_group": "C2/m", "share_of_atoms": 0.667, "formation_energy_eV_per_atom": -1.217, "structure_is_from": "the Materials Project"}, {"formula": "CuCl2", "space_group": "C2/m", "share_of_atoms": 0.333, "formation_energy_eV_per_atom": -0.73, "structure_is_from": "the Materials Project"}], "energy_above_that_mixture_meV_per_atom": 100}, "notes_on_the_results": {"notes": ["The crystal's relaxation began in space group C2/c with 18 atoms in the primitive cell, and didn't keep that symmetry.", "Through its 4 Cl, Cu shares corners with 4 Fe. Through its 4 Cl, each Fe shares corners with 2 Cu and 2 Fe (Fe–Cl–Fe 107 to 111°).", "Started from a learned potential's guess instead, DFT relaxes the crystal into another form, which isn't clearly lower.", "No other structure of this formula was found to lie lower.", "In rougher runs, whose k-points may differ, another magnetic order lies only 1.0 meV per Cu or Fe atom below the one that is given, and has a gap in r²SCAN+U+rVV10 that is about 0.3 eV narrower.", "Occupations of the d shells' natural orbitals, out of 1 for each spin, with U = 2.5 eV on Fe: Fe1, majority 1.00 × 2, 0.99 × 3 and minority 0.90, 0.11 × 2, 0.08, 0.05; Fe2, majority 1.00 × 2, 0.99 × 3 and minority 0.91, 0.12, 0.11, 0.08, 0.05.", "The electrons with a U may settle in several states, and this is the lowest that a search found in this cell. The orbitals with a U have less symmetry than the starting structure, and the atoms were free to follow.", "The band gap is indirect, from the zone-boundary point k = (0.5, 0.5, −0.5) to the zone-boundary point k = (0.5, 0.5, 0). The least direct gap lies at the zone-boundary point k = (0.5, 0.5, −0.5). Here k is in the reciprocal axes of the conventional cell.", "The crystal has moments on Cu, which has no U, and in our tests on such compounds the gap in r²SCAN+U+rVV10 was typically a third of HSE06's."]}, "run_times": {"relaxation_and_ground_state": ["The learned potential PET-OMat, first guess at the structure, which DFT may not use (18 atoms): 16 s on 4 vCPUs (AMD EPYC).", "r²SCAN+U+rVV10 single point (18 atoms, 24 k-points, spin-polarised): 3.5 min on 4 vCPUs (Intel Xeon Platinum 8488C).", "r²SCAN+U+rVV10 single point, 17 runs (spin-polarised, light settings): from 37 s (18 atoms, 45 k-points) to 43 min (36 atoms, 30 k-points) on 16 vCPUs (Intel Xeon), summing to 3.1 h.", "r²SCAN+U+rVV10 search for the lowest filling of the orbitals, 6 runs (spin-polarised, light settings): from 2.0 min to 63 min (both of those: 18 atoms, 9 k-points) on 4 vCPUs, summing to 1.9 h.", "r²SCAN+U+rVV10 single point, 14 runs: from 15 s (18 atoms, 12 k-points, spin-polarised, light settings) to 1.8 min (18 atoms, 24 k-points, spin-polarised) on 4 vCPUs, summing to 11 min.", "r²SCAN+U+rVV10 single point, 3 runs (18 atoms, 96 k-points, spin-polarised): 4 to 6 s each on one H100 GPU, summing to 15 s.", "r²SCAN+U+rVV10 single point, 29 runs: from 13 s (18 atoms, 60 k-points, light settings) to 93 s (36 atoms, 30 k-points, spin-polarised, light settings) on 16 vCPUs, summing to 22 min.", "r²SCAN+U+rVV10 relaxation, 4 runs (spin-polarised): from 7 s (36 atoms, 48 k-points, 2 steps) to 18 s (18 atoms, 45 k-points, 21 steps) on one H100 GPU, summing to 45 s.", "r²SCAN+U+rVV10 relaxation, 4 runs (spin-polarised): from 26 s (18 atoms, 45 k-points, 3 steps) to 2.3 min (18 atoms, 60 k-points, 5 steps) on 16 vCPUs, summing to 6.0 min.", "r²SCAN+U+rVV10 relaxation, 3 runs (18 atoms, spin-polarised): from 74 s (36 k-points, 10 steps) to 8.3 min (48 k-points, 11 steps) on 4 vCPUs, summing to 11 min.", "r²SCAN+U+rVV10 single point with band energies, 2 runs (18 atoms, 96 k-points, spin-polarised): 80 s (bands at 77 k-points) and 3.1 min (bands at 184 k-points) on 16 vCPUs.", "Together these used 68 vCPU-hours and 60 s of an H100."]}}